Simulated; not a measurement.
{"material": "amorphous SiO₂/largely crystalline HfO₂ with an oxide layer of 50% Nb and 50% W", "family": "dipole layers between amorphous silica and largely crystalline hafnia", "design": {"dopant": "W", "codopant": "Nb", "share": 50}, "added_cations_1e14_per_cm2": {"Nb": 3.63, "W": 3.63}, "method": "Learned potentials made this structure. NEP89 quenched the two films, and PET-MAD relaxed them, and then, with every mass set to 25 u, melted the middle of the stack at 5000 K, held it at 3200 K for 4.5 ps, cooled it to 1400 K in 9 ps and then to 100 K, and relaxed it. r²SCAN at 500 eV (PAW, Γ point, dipole correction) then relaxed it for up to 12 steps, towards 0.12 eV/Å. Atoms tagged 0 stayed where the potentials put them, and those tagged 2 moved as one body. The undoped stacks' and crystalline oxides' values were calculated beforehand in the DFT code, with the same PAW files. A threshold shift is the vacuum step of a blank, which is the same stack with a layer of HfO₂, less this stack's.", "check_against_measurements": "This method missed its check: for six elements, differences between mean shifts were 0.32 V off, where 0.25 was allowed and predicting no change gives 0.44. That supports a large change's direction, and not its size. The other quantities are unchecked. No measured shift was compared for Nb. No measured shift was compared for W.", "limits": "There is no silicon channel, gate metal or fixed charge, and the layer was put at the interface by hand. The potentials have no explicit long-range electrostatics. PET-MAD's energies favour large dipoles more than r²SCAN's do, so it probably exaggerates differences between layers. The slab's free faces can set its gap. The melt's height is fixed by an assumed volume for each oxide, which the added thickness mostly repeats.", "note": "This is one small glass. Its step scatters from glass to glass by 0.6 to 1.2 V, depending on the layer, so only the mean of many is a prediction. A state's shares are as the DFT code divides it among the atoms, and another division would give other shares.", "zero_of_the_shifts": "The blank only adds HfO₂ to HfO₂, which should shift nothing, yet its vacuum step lies 0.26 ± 0.05 V from that of the stack with no layer, for an unknown cause. So the zero of these shifts is unsure by about that much, and those from the blank were mostly more negative than the measured ones. This layer's mean shift is negative from the blank and positive from the stack with no layer, so the calculation doesn't show which way it moves a threshold.", "threshold_shift_of_all_cells_V": {"mean": -0.251, "standard_error": 0.067, "cells": 125, "mean_from_the_stack_with_no_layer": 0.015}, "r2SCAN": {"vacuum_step_hafnia_less_silica_eV": -1.498, "slab_gap_eV": 2.973, "highest_filled_state_shares": {"O": 0.95, "Si": 0.0, "Hf": 0.04, "Nb": 0.0, "W": 0.0}, "lowest_empty_state_shares": {"O": 0.37, "Si": 0.0, "Hf": 0.08, "Nb": 0.01, "W": 0.55}, "threshold_shift_V": 0.005, "largest_force_left_eV_per_angstrom": 0.094, "dopants": {"Nb": {"effective_coordination_number": 4.42, "oxygen_bond_angstrom": 1.907, "share_of_its_oxygens_on_Si": 0.06, "share_of_its_oxygens_on_Hf": 0.56}, "W": {"effective_coordination_number": 4.39, "oxygen_bond_angstrom": 1.829, "share_of_its_oxygens_on_Si": 0.05, "share_of_its_oxygens_on_Hf": 0.65}}, "Si_O_Si_bridges": 46, "oxygens_on_one_Si": 4, "O_O_bonds": 0}, "HSE06_on_that_structure": {"vacuum_step_hafnia_less_silica_eV": -1.586, "slab_gap_eV": 4.049}, "structure_from_the_learned_potentials": {"cell_angstrom": [10.5, 10.5, 30.0], "elements": "O Si Si O O Si Si O O Si O O Si O O O O O Si O O O O O O O O O Si O O Si O O O Si Si O O O Si O O O Si O O Si O O Si Si Si O Si O O O O Si O O Si Si Si O Si Si O O O O Hf Hf O Hf Hf O O O Hf Hf O O O O O O O O O O Hf O O O Hf Hf Hf O O O O O O Hf O Hf O O O O O O O O O Hf Hf Hf O O O Hf O O O Hf O O Hf Hf Hf O O Hf O O Hf O O Hf O Hf O O O O O O O O Nb O Nb O O O W O O Nb O W Nb O O O O W O W O O", "tags": "100010111110100100110000101010101110111100001000010111000110101000100110121112112212122212122221121221112221121211222221211111121211212222111122111111111111111111111111111111", "positions_angstrom": [[10.3, 0.067, 9.851], [2.773, 7.508, 5.94], [5.548, 6.995, 6.744], [3.584, 1.217, 7.685], [2.566, 2.134, 9.848], [3.217, 6.475, 8.45], [10.402, 5.067, 10.441], [2.58, 3.048, 12.302], [4.027, 10.391, 9.928], [4.621, 9.939, 11.366], [8.256, 2.545, 9.037], [2.497, 7.604, 7.539], [1.416, 2.198, 13.112], [8.548, 8.969, 5.782], [0.393, 4.509, 6.518], [0.053, 9.043, 12.023], [6.854, 7.806, 7.256], [10.115, 5.268, 8.882], [3.834, 1.325, 9.248], [4.715, 8.339, 11.229], [9.142, 8.653, 8.352], [6.147, 5.694, 5.982], [2.276, 0.732, 5.552], [8.913, 0.657, 7.319], [1.349, 4.394, 10.543], [10.33, 0.14, 5.175], [0.673, 1.178, 12.085], [8.212, 4.478, 7.226], [10.224, 0.03, 11.492], [4.796, 1.503, 5.402], [9.223, 4.103, 10.977], [2.027, 4.667, 6.472], [3.102, 6.636, 10.022], [8.703, 0.189, 12.0], [5.199, 2.136, 9.616], [0.05, 9.358, 8.773], [5.351, 3.748, 9.437], [3.695, 10.402, 12.577], [6.084, 10.458, 11.797], [2.175, 7.738, 12.031], [6.69, 4.342, 6.683], [7.545, 0.778, 5.059], [4.416, 7.71, 5.788], [2.776, 3.269, 6.062], [7.389, 0.655, 11.218], [5.593, 3.934, 7.825], [2.401, 5.958, 5.504], [9.656, 5.201, 7.334], [9.346, 6.672, 6.723], [7.371, 2.256, 11.468], [8.824, 0.057, 5.787], [2.643, 3.482, 10.741], [0.765, 7.848, 11.228], [0.903, 8.284, 9.66], [1.202, 10.078, 5.88], [2.55, 5.073, 7.96], [4.798, 6.534, 8.104], [10.44, 6.46, 11.253], [4.015, 4.254, 10.238], [6.364, 1.635, 5.816], [6.671, 4.356, 10.152], [6.475, 1.238, 7.398], [7.923, 3.349, 10.421], [3.366, 1.736, 6.169], [7.773, 1.135, 8.381], [0.888, 9.844, 7.47], [3.581, 7.22, 11.431], [8.456, 7.984, 7.048], [6.737, 3.186, 5.571], [4.235, 6.349, 12.633], [7.444, 0.199, 9.646], [1.851, 8.677, 5.286], [4.411, 2.767, 20.868], [4.587, 2.15, 24.516], [6.277, 1.992, 21.109], [8.131, 3.012, 20.827], [9.611, 5.752, 19.375], [2.836, 1.002, 24.94], [9.754, 4.597, 21.258], [10.095, 1.97, 21.145], [2.834, 10.068, 23.412], [6.339, 10.066, 23.41], [6.353, 0.321, 17.356], [4.587, 3.403, 22.934], [3.048, 8.7, 17.441], [6.339, 8.693, 24.88], [9.837, 8.692, 24.892], [8.098, 8.655, 22.929], [5.75, 5.49, 17.549], [2.834, 6.254, 24.941], [6.156, 8.195, 16.74], [4.587, 0.678, 23.125], [9.834, 4.812, 23.416], [8.086, 5.931, 23.121], [6.338, 1.001, 24.939], [2.123, 7.278, 19.951], [6.324, 5.647, 19.661], [4.586, 7.401, 24.512], [2.178, 4.643, 16.287], [1.078, 8.655, 22.929], [8.089, 3.405, 22.932], [6.774, 7.384, 20.833], [3.956, 0.688, 16.536], [6.32, 9.803, 21.274], [1.086, 0.682, 23.123], [2.833, 4.814, 23.419], [4.585, 5.928, 23.126], [0.963, 3.392, 20.838], [6.508, 4.585, 21.334], [6.338, 3.443, 24.887], [2.434, 1.904, 20.909], [8.089, 0.682, 23.12], [0.511, 3.088, 16.512], [8.919, 1.02, 16.731], [1.085, 3.403, 22.936], [2.832, 8.694, 24.88], [6.336, 6.253, 24.939], [8.089, 2.148, 24.514], [6.336, 4.815, 23.416], [3.961, 0.531, 14.43], [4.588, 8.653, 22.929], [2.822, 4.466, 21.231], [4.52, 6.707, 19.955], [6.484, 0.585, 19.524], [9.718, 9.846, 21.307], [2.906, 9.759, 21.215], [7.857, 6.684, 18.411], [8.088, 7.401, 24.512], [0.683, 1.602, 18.947], [9.832, 3.44, 24.89], [4.553, 8.56, 20.825], [4.307, 2.566, 17.388], [1.083, 7.402, 24.513], [0.884, 4.793, 19.337], [9.833, 6.249, 24.941], [9.837, 10.063, 23.414], [9.836, 0.998, 24.941], [1.084, 5.929, 23.125], [3.032, 5.34, 19.357], [8.103, 4.414, 19.315], [4.785, 4.154, 19.443], [1.026, 0.343, 20.645], [2.836, 3.443, 24.892], [1.086, 2.148, 24.518], [2.438, 6.213, 17.62], [1.002, 9.521, 19.09], [5.949, 1.118, 14.671], [1.084, 0.294, 16.485], [5.025, 9.382, 19.049], [2.22, 1.411, 14.253], [8.057, 1.688, 19.337], [4.317, 9.012, 14.959], [4.485, 7.096, 14.38], [6.242, 2.95, 16.88], [7.187, 1.722, 15.935], [8.325, 2.883, 14.96], [2.768, 3.688, 18.078], [8.436, 5.278, 16.046], [0.117, 1.484, 17.215], [8.937, 5.257, 13.401], [9.413, 7.298, 20.622], [4.889, 9.488, 17.145], [3.573, 3.386, 15.709], [9.579, 4.364, 14.676], [7.04, 6.385, 16.697], [0.532, 5.322, 15.264], [0.26, 3.184, 13.708], [6.126, 6.464, 14.834], [0.05, 7.166, 17.992], [1.623, 7.959, 18.389], [3.29, 6.128, 15.248], [8.208, 8.612, 20.865], [4.652, 1.555, 19.196], [7.946, 9.427, 19.337]]}, "structure_after_r2SCAN": {"cell_angstrom": [10.5, 10.5, 30.0], "elements": "O Si Si O O Si Si O O Si O O Si O O O O O Si O O O O O O O O O Si O O Si O O O Si Si O O O Si O O O Si O O Si O O Si Si Si O Si O O O O Si O O Si Si Si O Si Si O O O O Hf Hf O Hf Hf O O O Hf Hf O O O O O O O O O O Hf O O O Hf Hf Hf O O O O O O Hf O Hf O O O O O O O O O Hf Hf Hf O O O Hf O O O Hf O O Hf Hf Hf O O Hf O O Hf O O Hf O Hf O O O O O O O O Nb O Nb O O O W O O Nb O W Nb O O O O W O W O O", "tags": "100010111110100100110000101010101110111100001000010111000110101000100110121112112212122212122221121221112221121211222221211111121211212222111122111111111111111111111111111111", "positions_angstrom": [[10.286, 0.045, 9.852], [2.773, 7.508, 5.94], [5.548, 6.995, 6.744], [3.584, 1.217, 7.685], [2.582, 2.008, 9.913], [3.217, 6.475, 8.45], [10.412, 4.989, 10.428], [2.508, 2.926, 12.374], [4.051, 10.326, 9.985], [4.654, 9.811, 11.409], [8.25, 2.54, 9.038], [2.497, 7.604, 7.539], [1.412, 1.975, 13.168], [8.548, 8.969, 5.782], [0.393, 4.509, 6.518], [-0.055, 8.927, 11.98], [6.854, 7.806, 7.256], [10.115, 5.268, 8.882], [3.851, 1.248, 9.261], [4.751, 8.209, 11.226], [9.142, 8.653, 8.352], [6.147, 5.694, 5.982], [2.276, 0.732, 5.552], [8.913, 0.657, 7.319], [1.32, 4.241, 10.528], [10.33, 0.14, 5.175], [0.728, 0.997, 12.078], [8.212, 4.478, 7.226], [10.193, -0.059, 11.485], [4.796, 1.503, 5.402], [9.197, 4.08, 10.976], [2.027, 4.667, 6.472], [3.091, 6.564, 10.032], [8.695, 0.18, 12.006], [5.209, 2.086, 9.592], [0.05, 9.358, 8.773], [5.322, 3.703, 9.437], [3.776, 10.162, 12.696], [6.102, 10.385, 11.79], [2.171, 7.778, 11.988], [6.69, 4.342, 6.683], [7.545, 0.778, 5.059], [4.416, 7.71, 5.788], [2.776, 3.269, 6.062], [7.379, 0.623, 11.211], [5.593, 3.934, 7.825], [2.401, 5.958, 5.504], [9.656, 5.201, 7.334], [9.346, 6.672, 6.723], [7.342, 2.223, 11.458], [8.824, 0.057, 5.787], [2.621, 3.357, 10.802], [0.756, 7.792, 11.194], [0.892, 8.254, 9.638], [1.202, 10.078, 5.88], [2.55, 5.073, 7.96], [4.798, 6.534, 8.104], [10.511, 6.365, 11.262], [3.986, 4.147, 10.288], [6.364, 1.635, 5.816], [6.637, 4.324, 10.155], [6.475, 1.238, 7.398], [7.895, 3.33, 10.425], [3.366, 1.736, 6.169], [7.773, 1.135, 8.381], [0.888, 9.844, 7.47], [3.561, 7.157, 11.448], [8.456, 7.984, 7.048], [6.737, 3.186, 5.571], [4.075, 6.21, 12.664], [7.454, 0.186, 9.637], [1.851, 8.677, 5.286], [4.276, 2.082, 21.038], [4.427, 1.39, 24.707], [6.122, 1.271, 21.295], [7.97, 2.314, 21.009], [9.445, 5.056, 19.531], [2.676, 0.242, 25.131], [9.595, 3.862, 21.442], [9.985, 1.237, 21.282], [2.674, 9.308, 23.604], [6.18, 9.306, 23.602], [6.202, -0.288, 17.529], [4.427, 2.643, 23.125], [2.883, 8.066, 17.627], [6.179, 7.933, 25.072], [9.677, 7.932, 25.083], [7.938, 7.895, 23.121], [5.492, 4.873, 17.73], [2.675, 5.494, 25.132], [5.912, 7.599, 16.911], [4.427, -0.081, 23.316], [9.674, 4.052, 23.608], [7.926, 5.171, 23.312], [6.178, 0.241, 25.13], [1.915, 6.563, 20.098], [6.156, 4.967, 19.838], [4.426, 6.641, 24.704], [2.059, 4.008, 16.424], [0.919, 7.895, 23.121], [7.929, 2.645, 23.124], [6.561, 6.7, 21.008], [3.8, 0.152, 16.737], [6.199, 9.099, 21.463], [0.926, -0.078, 23.315], [2.673, 4.054, 23.61], [4.425, 5.168, 23.318], [0.817, 2.696, 21.032], [6.3, 3.854, 21.506], [6.178, 2.683, 25.078], [2.286, 1.201, 21.062], [7.929, -0.078, 23.312], [0.547, 2.337, 16.606], [8.826, 0.398, 16.887], [0.926, 2.644, 23.128], [2.672, 7.934, 25.072], [6.177, 5.493, 25.131], [7.929, 1.389, 24.706], [6.177, 4.055, 23.607], [3.82, 0.085, 14.619], [4.428, 7.893, 23.121], [2.68, 3.752, 21.399], [4.337, 6.011, 20.149], [6.342, -0.095, 19.685], [9.538, 9.107, 21.492], [2.752, 9.036, 21.405], [7.646, 5.999, 18.571], [7.928, 6.641, 24.703], [0.576, 0.824, 19.042], [9.672, 2.681, 25.082], [4.446, 7.852, 21.002], [4.257, 2.038, 17.6], [0.923, 6.642, 24.705], [0.723, 4.096, 19.52], [9.674, 5.489, 25.133], [9.677, 9.303, 23.606], [9.676, 0.238, 25.133], [0.924, 5.169, 23.317], [2.86, 4.666, 19.523], [7.926, 3.74, 19.517], [4.633, 3.457, 19.579], [0.898, -0.365, 20.809], [2.676, 2.684, 25.083], [0.926, 1.388, 24.71], [2.308, 5.559, 17.768], [0.814, 8.793, 19.282], [5.812, 0.604, 14.871], [0.964, -0.485, 16.53], [4.864, 8.738, 19.24], [2.184, 1.128, 14.293], [7.917, 1.012, 19.523], [4.084, 8.512, 15.12], [4.22, 6.608, 14.52], [6.235, 2.362, 17.102], [7.102, 1.131, 16.113], [8.249, 2.303, 15.121], [2.625, 3.054, 18.217], [8.154, 4.699, 16.161], [0.073, 0.756, 17.292], [8.817, 4.817, 13.582], [9.194, 6.563, 20.801], [4.668, 8.914, 17.33], [3.58, 2.843, 15.901], [9.395, 3.854, 14.841], [6.778, 5.778, 16.864], [0.272, 4.736, 15.657], [0.197, 2.84, 13.835], [5.801, 5.882, 15.016], [-0.13, 6.456, 18.162], [1.442, 7.264, 18.54], [2.975, 5.557, 15.247], [8.039, 7.924, 21.046], [4.518, 0.902, 19.362], [7.788, 8.723, 19.509]]}, "run_times": ["melt and quench of 2 cells with the learned potential PET-MAD, 64 runs (174 atoms): 2,181 to 5,642 s each on 4 vCPUs (AMD EPYC, Intel Xeon).", "r²SCAN relaxation, 128 runs (174 atoms): 111 to 949 s each on 16 vCPUs (AMD EPYC, Intel Xeon).", "HSE06 single point, 4 runs (174 atoms): 442 to 530 s each on 16 vCPUs (AMD EPYC)."]}